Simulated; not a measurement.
{"material": "amorphous Al₈₂Hf₁₈ oxynitride with 36% N", "family": "amorphous high-κ oxides", "design": {"base": "Al", "second": "Hf", "second_percent": 18, "third": null, "third_percent": 0, "fourth": null, "fourth_percent": 0, "nitrogen": 36}, "nominal_atomic_percent": {"Al": 34.93, "Hf": 7.67, "N": 20.66, "O": 36.74}, "method": "One cell of this glass, which learned potentials quenched from the melt and DFT then relaxed. One cell's values scatter about the glass's. Springs kept the hot anions from pairing. So fast a quench leaves more disorder than a real glass has, and the composition may really crystallise or unmix. VASP then calculated the cells in r²SCAN+rVV10 at one k-point, without spin. A cell counts as relaxed if no force is over 0.15 eV/Å. A learned potential proposes how the ions follow a strain or a field, and directions in which it slides are pinned. That can leave one cell's modulus a fifth too high. The moduli are Voigt's averages, an upper bound. Neighbours are counted within 1.32 times the cation's usual distance to its three nearest anions, and their means are over the cations. The mean bond length averages each kind of bond's median. The formation energy is from the elements' crystals and molecules, whose runs had their own cutoff and k-meshes, with no correction. The electrons' responses are plain r²SCAN's. The spectrum is of independent electrons on a finer mesh, with the empty bands raised by HSE06's shift. Tauc's line is fitted where α is 30,000 to 200,000 per cm, and no gap is given where it ends well below the cells' lowest transitions. The index is at 633 nm, from ε∞ in a finite field, with that spectrum's dispersion.", "check_against_measurements": {"summary": "Against measurements on dense films and bulk glasses of oxides and oxynitrides, this method's mean error, and its root-mean-square error in a change, were: density 1% low and 5% (45 cases); Young's modulus 18% low and 21% (29 cases); index 1% high and 3% (34 cases); dielectric constant κ 3% low and 37% (76 cases); Tauc gap 13% low and 23% (31 cases, and 1 with no value). Over amorphous materials of all sorts, they were 1% high and 2% for 50 bond lengths, and 1% high and 13% for 53 coordination numbers. No formation energy or thermal conductivity was compared.", "properties": {"density": {"bar": "met", "least_change_taken_as_resolved": "12%"}, "Young's modulus": {"bar": "missed, with an error in a change of 21% (23% among films), against a bar of 11% and 64% for predicting no change", "least_change_taken_as_resolved": "26%"}, "refractive index": {"bar": "missed, with an error in a change of 4.1% among films, against a bar of 3.5% and 19% for predicting no change", "least_change_taken_as_resolved": "7%"}, "dielectric constant κ": {"bar": "missed, with an error in a change of 37% (45% among films), against a bar of 15% and 90% for predicting no change", "least_change_taken_as_resolved": "57%"}, "Tauc gap": {"bar": "missed, with an error in a change of 23%, against a bar of 9% and 39% for predicting no change", "least_change_taken_as_resolved": "26%"}, "mean bond length": {"bar": "missed, with an error in a change of 2.7% among films, against a bar of 2% and 22% for predicting no change", "least_change_taken_as_resolved": "4%"}, "mean coordination number": {"bar": "missed, with an error in a change of 13% (15% among films), against a bar of 10% and 69% for predicting no change", "least_change_taken_as_resolved": "17%"}}}, "atoms_in_the_cell": {"Al": 35, "Hf": 8, "N": 21, "O": 37}, "density_g_per_cm3": 4.82, "youngs_modulus_gpa": 189.647, "mean_coordination": 4.628, "mean_bond_length_angstrom": 1.909, "formation_energy_ev_per_atom": -2.578, "static_dielectric_constant": 11.733, "refractive_index": 1.975, "tauc_gap_ev": 4.197, "bulk_modulus_gpa": 144.518, "shear_modulus_gpa": 74.007, "electronic_dielectric_constant": 3.783, "hse06_gap_between_levels_at_gamma_ev": 4.068, "failures": [], "structure_from_the_learned_potential": {"cubic_cell_side_angstrom": 10.411, "positions_angstrom": {"Al": [[10.158, 6.943, 1.775], [6.283, 0.548, 5.214], [0.976, 5.503, 4.668], [6.271, 0.031, 2.201], [9.903, 3.783, 2.554], [1.62, 4.156, 7.369], [8.47, 5.626, 4.021], [5.749, 5.187, 6.248], [7.496, 3.761, 8.489], [4.356, 9.324, 7.159], [9.35, 9.81, 0.88], [8.607, 6.102, 6.857], [6.899, 9.543, 8.229], [2.983, 6.961, 6.454], [4.153, 5.191, 3.998], [3.505, 0.887, 3.402], [7.432, 8.105, 2.694], [3.656, 8.416, 3.922], [1.21, 0.205, 5.796], [3.735, 1.837, 6.387], [4.335, 2.989, 1.179], [1.319, 9.298, 9.054], [4.071, 0.629, 9.451], [2.778, 8.711, 1.033], [7.214, 4.108, 1.171], [5.016, 5.909, 0.647], [7.804, 6.565, 9.897], [1.14, 9.272, 2.998], [3.327, 6.814, 9.202], [9.857, 3.082, 9.853], [4.344, 3.76, 8.643], [0.148, 8.149, 6.153], [1.604, 2.998, 4.51], [5.58, 8.777, 0.076], [7.13, 1.474, 0.259]], "Hf": [[9.54, 0.403, 8.071], [1.469, 1.333, 0.805], [9.253, 2.893, 5.778], [6.348, 2.742, 3.702], [9.101, 0.417, 3.537], [2.426, 5.751, 2.021], [0.493, 6.08, 9.203], [7.415, 8.315, 5.571]], "N": [[6.801, 5.813, 0.747], [1.391, 7.722, 1.954], [6.047, 9.609, 6.473], [5.338, 0.823, 3.573], [4.211, 4.748, 1.837], [2.994, 9.627, 2.797], [8.013, 3.156, 10.162], [8.041, 0.509, 1.611], [6.118, 2.685, 1.64], [4.12, 7.578, 0.361], [0.303, 0.155, 1.93], [7.516, 9.523, 3.955], [2.348, 4.56, 3.783], [0.908, 9.528, 7.289], [4.081, 2.443, 9.839], [2.519, 1.433, 4.984], [0.236, 9.565, 4.58], [0.693, 4.045, 5.821], [2.509, 10.19, 10.227], [10.172, 5.592, 3.145], [7.866, 1.727, 4.672]], "O": [[3.596, 0.526, 7.562], [7.21, 6.802, 3.791], [4.122, 5.764, 5.817], [5.562, 0.283, 0.522], [3.86, 6.833, 3.371], [6.819, 6.581, 6.552], [3.182, 3.299, 7.302], [6.076, 8.683, 1.828], [7.064, 8.158, 9.503], [8.976, 8.272, 1.855], [10.383, 1.345, 6.412], [8.517, 2.624, 7.591], [0.173, 3.154, 1.077], [10.01, 9.461, 9.687], [4.347, 5.351, 9.418], [1.457, 6.997, 5.488], [8.116, 4.086, 2.825], [8.467, 9.261, 7.153], [3.82, 7.744, 7.801], [5.368, 2.01, 5.802], [5.713, 4.466, 4.558], [10.374, 2.543, 3.754], [8.37, 4.753, 5.608], [9.486, 6.418, 0.19], [0.209, 1.534, 9.487], [5.148, 9.622, 8.887], [1.672, 5.356, 0.294], [3.006, 2.001, 2.057], [5.906, 4.066, 7.685], [7.661, 0.514, 9.098], [2.21, 5.791, 7.826], [10.044, 6.931, 7.575], [3.528, 8.65, 5.608], [1.73, 7.664, 9.498], [9.167, 7.158, 5.385], [0.372, 4.088, 8.68], [8.174, 5.431, 8.485]]}}, "structure_relaxed_by_dft": {"cubic_cell_side_angstrom": 10.393, "positions_angstrom": {"Al": [[10.123, 6.935, 1.786], [6.271, 0.543, 5.192], [0.98, 5.501, 4.666], [6.262, 0.02, 2.198], [9.887, 3.78, 2.566], [1.619, 4.144, 7.363], [8.459, 5.639, 4.041], [5.722, 5.176, 6.235], [7.483, 3.738, 8.47], [4.344, 9.299, 7.166], [9.327, 9.797, 0.867], [8.58, 6.096, 6.852], [6.889, 9.516, 8.214], [2.983, 6.949, 6.45], [4.155, 5.178, 3.95], [3.494, 0.882, 3.395], [7.402, 8.084, 2.689], [3.672, 8.41, 3.913], [1.205, 0.207, 5.778], [3.734, 1.831, 6.379], [4.332, 2.99, 1.183], [1.315, 9.301, 9.03], [4.083, 0.628, 9.449], [2.762, 8.693, 1.023], [7.208, 4.098, 1.186], [5.012, 5.89, 0.652], [7.797, 6.544, 9.883], [1.133, 9.25, 2.991], [3.282, 6.757, 9.212], [9.847, 3.079, 9.843], [4.345, 3.756, 8.623], [0.137, 8.146, 6.146], [1.606, 2.993, 4.503], [5.559, 8.749, 0.07], [7.101, 1.476, 0.263]], "Hf": [[9.506, 0.418, 8.051], [1.466, 1.336, 0.802], [9.243, 2.88, 5.766], [6.341, 2.738, 3.705], [9.079, 0.403, 3.524], [2.419, 5.756, 2.006], [0.491, 6.085, 9.175], [7.379, 8.302, 5.56]], "N": [[6.797, 5.796, 0.756], [1.375, 7.707, 1.938], [6.037, 9.603, 6.468], [5.323, 0.821, 3.556], [4.223, 4.743, 1.87], [2.979, 9.605, 2.789], [8.004, 3.151, 10.152], [8.022, 0.501, 1.599], [6.115, 2.679, 1.633], [4.1, 7.545, 0.37], [0.304, 0.156, 1.922], [7.458, 9.51, 3.935], [2.336, 4.55, 3.769], [0.909, 9.522, 7.269], [4.101, 2.441, 9.826], [2.516, 1.426, 4.975], [0.218, 9.541, 4.571], [0.693, 4.042, 5.809], [2.51, 10.178, 10.21], [10.161, 5.588, 3.144], [7.858, 1.712, 4.658]], "O": [[3.608, 0.529, 7.56], [7.178, 6.79, 3.795], [4.108, 5.759, 5.787], [5.537, 0.277, 0.52], [3.838, 6.828, 3.348], [6.792, 6.57, 6.545], [3.178, 3.291, 7.293], [6.061, 8.66, 1.809], [7.063, 8.135, 9.488], [8.955, 8.269, 1.863], [10.37, 1.347, 6.396], [8.505, 2.592, 7.582], [0.191, 3.182, 1.081], [9.984, 9.452, 9.659], [4.372, 5.338, 9.399], [1.457, 6.993, 5.485], [8.104, 4.073, 2.842], [8.452, 9.25, 7.125], [3.788, 7.73, 7.816], [5.358, 2.012, 5.773], [5.699, 4.459, 4.547], [10.349, 2.532, 3.76], [8.353, 4.74, 5.614], [9.482, 6.38, 0.204], [0.205, 1.527, 9.48], [5.144, 9.59, 8.873], [1.824, 5.396, 0.192], [3.004, 1.998, 2.052], [5.9, 4.048, 7.66], [7.631, 0.517, 9.079], [2.203, 5.782, 7.806], [10.012, 6.939, 7.567], [3.554, 8.633, 5.6], [1.707, 7.671, 9.477], [9.141, 7.137, 5.37], [0.377, 4.081, 8.676], [8.158, 5.415, 8.472]]}}, "run_times": ["melt and quench on the learned potential PET-MAD-S 1.6 (with VASP's single points, to correct its pressure), 6 runs (96 to 101 atoms): 5,353 to 6,834 s each on 4 vCPUs (AMD EPYC).", "r²SCAN+rVV10 relaxation in VASP, 6 runs (96 to 101 atoms): 257 to 430 s each on 16 vCPUs (AMD EPYC, Intel Xeon).", "r²SCAN response to a field in VASP, 4 runs (96 to 101 atoms): 538 to 1,057 s each on 16 vCPUs (AMD EPYC).", "r²SCAN+rVV10 force constants in VASP, 4 runs (96 to 101 atoms): 401 to 855 s each on 16 vCPUs (AMD EPYC, Intel Xeon).", "r²SCAN+rVV10 elastic constants in VASP, 6 runs (96 to 101 atoms): 590 to 1,355 s each on 16 vCPUs (AMD EPYC, Intel Xeon).", "HSE06 levels in VASP, 4 runs (96 to 101 atoms): 133 to 238 s each on 16 vCPUs (AMD EPYC).", "r²SCAN optical spectrum in VASP, 4 runs (96 to 101 atoms): 342 to 1,215 s each on 16 vCPUs (AMD EPYC)."]}